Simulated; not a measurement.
{"material": "amorphous ZrO₂ on monolayer MoSe₂", "family": "amorphous insulators on monolayer channels", "design": {"channel": "MoSe2", "host": "Zr", "guest": null, "share": 0.3, "nitrogen": 0}, "what": "one periodic stack of amorphous ZrO₂ and monolayer MoSe₂, with two interfaces", "formula": "Mo12Zr39H8O82Se24", "method": "A stack is periodic, with one perfect trigonal prismatic sheet of 12 formula units between the two faces of a film of the insulator. The film was melted and quenched alone by the learned potential PET-MAD, with every mass set to 25 u, and four hydrogens on each face, which extra anions balance (two H₂O in an oxide). Restraints kept it within 21 Å, the anions apart, and each hydrogen on an anion near its face. That potential, with D3's dispersion, laid the sheet on the film and set the stack's height. Then r²SCAN+rVV10 relaxed its atoms for up to about eight steps at Γ, and r²SCAN at one other k-point lined up the sheet and the film's middle by the potentials at their atoms. The insulator's edges are medians over 6 cells of the glass alone, which PET-MAD quenched and r²SCAN relaxed. They are from PBE0 with 1/ε∞ of exact exchange, in one snapshot of PET-MAD's zero-point and 300 K vibrations. The sheet is cut from the 2H crystal, as r²SCAN+rVV10 relaxes that. Its edges are the free sheet's in HSE06, each moved as spin–orbit coupling moves r²SCAN's. The code is our DFT code, but for the crystal, the spin–orbit shifts and the glass's ε∞, which are VASP's.", "check_against_measurements": {"summary": "This method failed its check, against 20 barriers for holes by photoemission on MoS₂ and WS₂ of one or more layers. A change of insulator was 1.31 eV off (root mean square), where 0.5 was allowed and predicting no change gives 1.28. The values were 1.0 eV off, and the worst, one each of TiO₂ and ZnO, 2.5 eV. Three changes of channel on silica were 0.95 eV off, against 0.57. Six conduction edges by internal photoemission were from 0.4 eV too low to 1.4 eV too high. These figures are from before hydrogen was tethered to the anions in the melt. The channel's gap, which the barrier for electrons subtracts, is unchecked, as are the density, the permittivity and the bonds.", "properties": {}}, "caveats": ["The barriers rest on the dipoles of the film's faces, which the potential and the assumed amount of hydrogen set, and the standard errors leave that out. The potential feels no long-range field, and nothing keeps a film unpolarised. So a stack's barriers are for the film's middle, between faces whose own can differ by 2 eV. An insulator that is grown on a sheet may meet it quite differently, and its screening of the sheet's gap isn't included.", "A stack has a gap if r²SCAN gives it over 0.3 eV at its one k-point. The others are averaged in, and the mean is unsound if they are the majority.", "By our own rule, a cell is partly crystallised if its cations' strongest Bragg peak is over half a perfect crystal's. Glassy ones have 0.15 to 0.4 of it, and some lie between.", "The hybrid's gaps of these glasses can miss those of real films by about 2 eV either way. Silica's is 9.9 eV against a measured 8.9 (Afanas'ev and Stesmans, 2000).", "The quick quench leaves defects in some films, such as molecules of water, or silicon with under four anions."], "this_stack": {"electron_barrier_ev": 1.311, "hole_barrier_ev": 2.338, "r2scan_gap_at_one_k_point_ev": 1.995}, "mean_of_all_stacks": {"electron_barrier_ev": 1.47, "hole_barrier_ev": 2.178, "percent_with_a_gap": 100.0}, "partly_crystallised": false, "strongest_bragg_peak_of_the_cations": 0.274, "closest_pair_across_without_hydrogen": {"atoms": "Se–O", "angstrom": 2.88}, "hydrogens_on_no_anion": 0, "oxygens_with_two_or_more_hydrogens": 0, "quench_ps": 14.4, "structure_from_learned_potential": {"lattice_angstrom": [[11.46, 0.0, 0.0], [-5.73, 9.924, 0.0], [0.0, 0.0, 22.805]], "sites_fractional": [["Mo", 0.1668, 0.6379, 0.0619], ["Se", 0.8328, 0.3039, 0.992], ["Se", 0.8331, 0.305, 0.1351], ["Mo", 0.3325, 0.9717, 0.0634], ["Se", 0.9982, 0.6379, 0.9899], ["Se", 0.9987, 0.6353, 0.1335], ["Mo", 0.1658, 0.1383, 0.0636], ["Se", 0.8331, 0.8064, 0.9906], ["Se", 0.8332, 0.8056, 0.1359], ["Mo", 0.3323, 0.4722, 0.063], ["Se", 0.9993, 0.1379, 0.9909], ["Se", 0.9993, 0.1384, 0.1363], ["Mo", 0.4986, 0.8051, 0.063], ["Se", 0.1658, 0.4709, 0.9895], ["Se", 0.1665, 0.4727, 0.1353], ["Mo", 0.498, 0.3057, 0.0635], ["Se", 0.1663, 0.972, 0.9904], ["Se", 0.1654, 0.9709, 0.1358], ["Mo", 0.6649, 0.6403, 0.063], ["Se", 0.3319, 0.3049, 0.9907], ["Se", 0.3316, 0.3055, 0.1362], ["Mo", 0.8324, 0.9719, 0.0636], ["Se", 0.4983, 0.6391, 0.9902], ["Se", 0.4983, 0.6387, 0.1358], ["Mo", 0.6651, 0.1379, 0.0637], ["Se", 0.3333, 0.8066, 0.9899], ["Se", 0.3313, 0.804, 0.135], ["Mo", 0.8309, 0.4708, 0.0626], ["Se", 0.4991, 0.1393, 0.9913], ["Se", 0.4988, 0.1392, 0.1364], ["Mo", 0.9992, 0.8051, 0.0631], ["Se", 0.6644, 0.4734, 0.9911], ["Se", 0.6648, 0.4734, 0.1347], ["Mo", 0.0006, 0.3049, 0.0633], ["Se", 0.666, 0.9723, 0.9908], ["Se", 0.6651, 0.9715, 0.136], ["O", 0.8236, 0.5557, 0.3508], ["O", 0.2234, 0.3434, 0.7566], ["O", 0.1123, 0.03, 0.4548], ["Zr", 0.3404, 0.438, 0.6795], ["Zr", 0.2419, 0.6854, 0.7562], ["Zr", 0.5873, 0.787, 0.4308], ["Zr", 0.9428, 0.5625, 0.2806], ["O", 0.7778, 0.4261, 0.2398], ["O", 0.7053, 0.7533, 0.4978], ["Zr", 0.3442, 0.986, 0.8051], ["O", 0.2446, 0.5549, 0.6908], ["O", 0.7804, 0.2428, 0.4598], ["O", 0.9537, 0.409, 0.6246], ["Zr", 0.8066, 0.6456, 0.5143], ["O", 0.0084, 0.1432, 0.7998], ["Zr", 0.6827, 0.6449, 0.6831], ["O", 0.1031, 0.482, 0.4088], ["O", 0.6673, 0.6027, 0.5944], ["O", 0.595, 0.9884, 0.4172], ["O", 0.3358, 0.4719, 0.3823], ["Zr", 0.0586, 0.3436, 0.7915], ["O", 0.4117, 0.3985, 0.5977], ["Zr", 0.0283, 0.9529, 0.6182], ["Zr", 0.58, 0.878, 0.6678], ["O", 0.4387, 0.0163, 0.5022], ["O", 0.1052, 0.2503, 0.314], ["O", 0.7805, 0.0191, 0.4855], ["Zr", 0.8271, 0.7438, 0.3593], ["O", 0.8891, 0.7881, 0.6671], ["O", 0.5389, 0.137, 0.2986], ["Zr", 0.5825, 0.3661, 0.5702], ["O", 0.3994, 0.2437, 0.5068], ["O", 0.8229, 0.5116, 0.568], ["Zr", 0.2421, 0.5107, 0.475], ["O", 0.2408, 0.0854, 0.2927], ["O", 0.2415, 0.0813, 0.8146], ["Zr", 0.4884, 0.954, 0.3356], ["O", 0.6891, 0.2932, 0.7509], ["O", 0.4965, 0.6434, 0.6567], ["Zr", 0.6983, 0.2019, 0.8256], ["Zr", 0.7564, 0.381, 0.4009], ["Zr", 0.9077, 0.947, 0.4766], ["O", 0.1617, 0.8009, 0.7867], ["O", 0.3402, 0.993, 0.3797], ["Zr", 0.3397, 0.8188, 0.5264], ["Zr", 0.1149, 0.1107, 0.3632], ["Zr", 0.8309, 0.996, 0.7559], ["O", 0.2202, 0.7784, 0.6015], ["O", 0.0224, 0.749, 0.2503], ["O", 0.9089, 0.3042, 0.8549], ["O", 0.3881, 0.836, 0.7006], ["O", 0.3307, 0.8543, 0.2811], ["Zr", 0.1615, 0.4364, 0.3305], ["O", 0.4527, 0.5838, 0.479], ["Zr", 0.5414, 0.6748, 0.5623], ["Zr", 0.003, 0.7628, 0.7306], ["O", 0.9069, 0.7528, 0.4402], ["Zr", 0.2987, 0.0483, 0.459], ["O", 0.5085, 0.0928, 0.8501], ["O", 0.8201, 0.5868, 0.7349], ["O", 0.4993, 0.7659, 0.3506], ["O", 0.1833, 0.838, 0.483], ["O", 0.4694, 0.4019, 0.2927], ["Zr", 0.1766, 0.8813, 0.3003], ["Zr", 0.8, 0.1194, 0.3958], ["O", 0.8244, 0.1839, 0.5721], ["O", 0.4214, 0.0739, 0.728], ["O", 0.7025, 0.0334, 0.3124], ["O", 0.9564, 0.8939, 0.7821], ["Zr", 0.85, 0.4374, 0.6982], ["O", 0.3811, 0.818, 0.8214], ["O", 0.6984, 0.7027, 0.2823], ["O", 0.0849, 0.5043, 0.5277], ["Zr", 0.4956, 0.5812, 0.3168], ["O", 0.5025, 0.9631, 0.6033], ["O", 0.5251, 0.4663, 0.7186], ["O", 0.8909, 0.5183, 0.4628], ["Zr", 0.3445, 0.9845, 0.6443], ["O", 0.1642, 0.5355, 0.8125], ["O", 0.0564, 0.6208, 0.6983], ["O", 0.6802, 0.3997, 0.6542], ["O", 0.0658, 0.4938, 0.2761], ["O", 0.312, 0.2344, 0.6927], ["Zr", 0.9489, 0.2052, 0.636], ["Zr", 0.4461, 0.4027, 0.4409], ["O", 0.6554, 0.2529, 0.543], ["O", 0.7181, 0.3479, 0.8813], ["O", 0.0089, 0.9104, 0.3397], ["O", 0.2407, 0.3357, 0.4893], ["O", 0.326, 0.6263, 0.5647], ["O", 0.9371, 0.84, 0.5477], ["O", 0.6114, 0.6138, 0.3893], ["O", 0.4696, 0.1861, 0.6266], ["Zr", 0.0883, 0.6644, 0.4352], ["Zr", 0.8699, 0.378, 0.5359], ["Zr", 0.2401, 0.2377, 0.5623], ["O", 0.5259, 0.836, 0.5105], ["Zr", 0.5151, 0.2793, 0.7053], ["Zr", 0.4315, 0.2207, 0.3215], ["O", 0.7247, 0.041, 0.8083], ["O", 0.326, 0.5666, 0.273], ["O", 0.0004, 0.0738, 0.6868], ["Zr", 0.6414, 0.0616, 0.5217], ["O", 0.8277, 0.2936, 0.3514], ["O", 0.685, 0.8068, 0.7286], ["O", 0.3109, 0.214, 0.3955], ["O", 0.0939, 0.7112, 0.3544], ["O", 0.0214, 0.1063, 0.5719], ["O", 0.7614, 0.0554, 0.6848], ["O", 0.9742, 0.1254, 0.4121], ["O", 0.5599, 0.3201, 0.395], ["O", 0.6676, 0.8526, 0.6008], ["O", 0.1513, 0.9348, 0.6868], ["O", 0.2215, 0.0461, 0.5835], ["O", 0.1619, 0.3386, 0.6231], ["Zr", 0.16, 0.1356, 0.7513], ["O", 0.7805, 0.8819, 0.3963], ["O", 0.2887, 0.7032, 0.4515], ["Zr", 0.1554, 0.5761, 0.6176], ["O", 0.6225, 0.4748, 0.4916], ["O", 0.9391, 0.3165, 0.7245], ["H", 0.7185, 0.3334, 0.2507], ["H", 0.7276, 0.1096, 0.2868], ["H", 0.729, 0.7365, 0.2432], ["H", 0.3182, 0.6457, 0.265], ["H", 0.9881, 0.9124, 0.8221], ["H", 0.9182, 0.3742, 0.8814], ["H", 0.475, 0.8466, 0.8272], ["H", 0.6376, 0.345, 0.8952]]}, "structure_after_r2scan": {"lattice_angstrom": [[11.46, 0.0, 0.0], [-5.73, 9.924, 0.0], [0.0, 0.0, 22.805]], "sites_fractional": [["Mo", 0.12, 0.5625, 0.0661], ["Se", 0.7838, 0.2282, 0.9936], ["Se", 0.7848, 0.2289, 0.1391], ["Mo", 0.2861, 0.8959, 0.0658], ["Se", 0.9526, 0.5623, 0.9934], ["Se", 0.9523, 0.5617, 0.138], ["Mo", 0.1192, 0.0639, 0.0655], ["Se", 0.7872, 0.7303, 0.993], ["Se", 0.7862, 0.7295, 0.138], ["Mo", 0.2861, 0.3962, 0.066], ["Se", 0.9518, 0.0634, 0.9926], ["Se", 0.9527, 0.0633, 0.1389], ["Mo", 0.4523, 0.7294, 0.066], ["Se", 0.1196, 0.3961, 0.9932], ["Se", 0.1195, 0.3956, 0.1392], ["Mo", 0.4505, 0.2285, 0.0651], ["Se", 0.1196, 0.8965, 0.9929], ["Se", 0.1215, 0.899, 0.1385], ["Mo", 0.6188, 0.5627, 0.0652], ["Se", 0.2849, 0.2298, 0.9923], ["Se", 0.2856, 0.2296, 0.1389], ["Mo", 0.786, 0.8969, 0.0658], ["Se", 0.4522, 0.5631, 0.9928], ["Se", 0.4536, 0.5629, 0.1388], ["Mo", 0.6181, 0.0621, 0.0662], ["Se", 0.2857, 0.7289, 0.9929], ["Se", 0.2858, 0.7292, 0.1391], ["Mo", 0.7841, 0.3951, 0.066], ["Se", 0.4517, 0.0616, 0.9927], ["Se", 0.4516, 0.0631, 0.1389], ["Mo", 0.9541, 0.7304, 0.0662], ["Se", 0.6181, 0.3954, 0.9928], ["Se", 0.6158, 0.3948, 0.1378], ["Mo", 0.952, 0.2294, 0.0659], ["Se", 0.6187, 0.8962, 0.993], ["Se", 0.6189, 0.8959, 0.1392], ["O", 0.8311, 0.5668, 0.3515], ["O", 0.2327, 0.3697, 0.7552], ["O", 0.1222, 0.0428, 0.4496], ["Zr", 0.353, 0.4661, 0.6792], ["Zr", 0.2647, 0.7202, 0.7563], ["Zr", 0.6003, 0.8059, 0.4281], ["Zr", 0.9299, 0.5514, 0.2784], ["O", 0.7645, 0.4083, 0.242], ["O", 0.7185, 0.7718, 0.495], ["Zr", 0.3705, 0.0261, 0.8073], ["O", 0.2626, 0.5848, 0.6905], ["O", 0.7842, 0.2583, 0.461], ["O", 0.9616, 0.4171, 0.6305], ["Zr", 0.8209, 0.6649, 0.5141], ["O", 0.0208, 0.1713, 0.7959], ["Zr", 0.6984, 0.6606, 0.6806], ["O", 0.1119, 0.4993, 0.411], ["O", 0.6842, 0.6307, 0.5908], ["O", 0.6054, 0.0053, 0.4134], ["O", 0.3443, 0.491, 0.383], ["Zr", 0.0781, 0.3776, 0.7999], ["O", 0.4298, 0.427, 0.5974], ["Zr", 0.0455, 0.97, 0.6155], ["Zr", 0.5982, 0.9009, 0.6662], ["O", 0.4544, 0.0381, 0.5005], ["O", 0.1157, 0.2691, 0.3148], ["O", 0.7868, 0.0309, 0.4809], ["Zr", 0.8387, 0.7563, 0.3555], ["O", 0.905, 0.8057, 0.6642], ["O", 0.5486, 0.1544, 0.295], ["Zr", 0.5979, 0.3899, 0.5705], ["O", 0.4148, 0.2669, 0.5067], ["O", 0.8403, 0.5337, 0.571], ["Zr", 0.2536, 0.5294, 0.4768], ["O", 0.2478, 0.0954, 0.2929], ["O", 0.262, 0.1176, 0.8131], ["Zr", 0.4967, 0.9726, 0.3331], ["O", 0.6913, 0.3185, 0.746], ["O", 0.5182, 0.6752, 0.6537], ["Zr", 0.7379, 0.2435, 0.8187], ["Zr", 0.7625, 0.3984, 0.4048], ["Zr", 0.9185, 0.9618, 0.4722], ["O", 0.1851, 0.8356, 0.7843], ["O", 0.3639, 0.0221, 0.3803], ["Zr", 0.351, 0.8399, 0.526], ["Zr", 0.1256, 0.1264, 0.3613], ["Zr", 0.8469, 0.021, 0.7544], ["O", 0.2325, 0.7971, 0.6012], ["O", 0.0026, 0.7426, 0.2537], ["O", 0.9353, 0.3118, 0.8673], ["O", 0.4115, 0.8645, 0.6996], ["O", 0.3341, 0.872, 0.2797], ["Zr", 0.1692, 0.4539, 0.3323], ["O", 0.4652, 0.6021, 0.4791], ["Zr", 0.556, 0.7015, 0.56], ["Zr", 0.0206, 0.7883, 0.7302], ["O", 0.917, 0.767, 0.438], ["Zr", 0.314, 0.0705, 0.4583], ["O", 0.5452, 0.1454, 0.8431], ["O", 0.8358, 0.6147, 0.737], ["O", 0.5088, 0.7829, 0.3486], ["O", 0.1976, 0.8596, 0.4824], ["O", 0.4717, 0.4143, 0.2935], ["Zr", 0.1711, 0.8858, 0.2949], ["Zr", 0.8084, 0.1393, 0.3948], ["O", 0.8439, 0.2009, 0.5664], ["O", 0.4279, 0.0983, 0.7266], ["O", 0.7145, 0.0551, 0.3112], ["O", 0.979, 0.9255, 0.7806], ["Zr", 0.8598, 0.4641, 0.6987], ["O", 0.4057, 0.8582, 0.8209], ["O", 0.7043, 0.7125, 0.2812], ["O", 0.0941, 0.5162, 0.5311], ["Zr", 0.5026, 0.5966, 0.3155], ["O", 0.5135, 0.9846, 0.6013], ["O", 0.5296, 0.4932, 0.721], ["O", 0.904, 0.536, 0.465], ["Zr", 0.362, 0.0098, 0.6438], ["O", 0.1958, 0.5718, 0.8134], ["O", 0.07, 0.6447, 0.6984], ["O", 0.6852, 0.4439, 0.6564], ["O", 0.0712, 0.5072, 0.2772], ["O", 0.3182, 0.2596, 0.6883], ["Zr", 0.9663, 0.2175, 0.6294], ["Zr", 0.4589, 0.4235, 0.4394], ["O", 0.6716, 0.2733, 0.5491], ["O", 0.7765, 0.4023, 0.8713], ["O", 0.0156, 0.9252, 0.3365], ["O", 0.2522, 0.3544, 0.4904], ["O", 0.3379, 0.6476, 0.5638], ["O", 0.952, 0.8608, 0.5449], ["O", 0.6174, 0.6264, 0.388], ["O", 0.4843, 0.2136, 0.6271], ["Zr", 0.0993, 0.6842, 0.4349], ["Zr", 0.881, 0.3954, 0.5376], ["Zr", 0.2608, 0.2625, 0.5636], ["O", 0.5351, 0.8539, 0.5068], ["Zr", 0.5218, 0.3073, 0.7052], ["Zr", 0.4392, 0.234, 0.3208], ["O", 0.737, 0.0654, 0.8041], ["O", 0.3307, 0.5809, 0.2735], ["O", 0.0162, 0.0915, 0.6839], ["Zr", 0.6541, 0.0757, 0.5222], ["O", 0.8369, 0.3168, 0.3528], ["O", 0.7072, 0.8324, 0.7242], ["O", 0.3204, 0.2341, 0.395], ["O", 0.1086, 0.7342, 0.3551], ["O", 0.0399, 0.127, 0.57], ["O", 0.7851, 0.0864, 0.6823], ["O", 0.9801, 0.1369, 0.4098], ["O", 0.5673, 0.3362, 0.3939], ["O", 0.681, 0.8886, 0.5942], ["O", 0.1661, 0.9524, 0.6825], ["O", 0.2394, 0.0674, 0.5805], ["O", 0.176, 0.3634, 0.622], ["Zr", 0.1727, 0.1638, 0.7502], ["O", 0.7906, 0.8922, 0.3925], ["O", 0.297, 0.7202, 0.4521], ["Zr", 0.1661, 0.5956, 0.6183], ["O", 0.6412, 0.4916, 0.4892], ["O", 0.9325, 0.3589, 0.7477], ["H", 0.7017, 0.318, 0.2557], ["H", 0.7418, 0.1275, 0.2833], ["H", 0.736, 0.7291, 0.241], ["H", 0.3207, 0.658, 0.2638], ["H", 0.0086, 0.9415, 0.821], ["H", 0.9299, 0.3771, 0.8926], ["H", 0.5008, 0.8889, 0.8248], ["H", 0.7058, 0.4213, 0.8804]]}, "definitions": "The barrier for holes is the channel's valence edge less the insulator's, and that for electrons is the insulator's conduction edge less the channel's. By our own rule, the glass's valence edge passes over one filled level for every 20 anions, which in oxides usually puts it 0.2 to 0.7 eV under the highest, and with nitrogen can put it further. Its conduction edge passes over up to as many empty levels that are spread over fewer than ten atoms.", "run_times": ["r²SCAN and HSE06 on the channel in our DFT code, 2 runs (3 to 12 atoms): 10 to 58 s each on 16 vCPUs (AMD EPYC).", "melt, quench and vibrations of the glass with PET-MAD, 6 runs (99 atoms): 888 to 1,535 s each on 4 vCPUs (AMD EPYC, Intel Xeon).", "r²SCAN relaxation of the glass in our DFT code, 6 runs (99 atoms): 70 to 394 s each on 16 vCPUs (AMD EPYC, Intel Xeon).", "levels of the glass in our DFT code, once with HSE06 and twice with dielectric-dependent PBE0, 6 runs (99 atoms): 195 to 486 s each on 16 vCPUs (AMD EPYC, Intel Xeon).", "melt and quench of the film with PET-MAD, 16 runs (129 atoms): 1,413 to 2,103 s each on 4 vCPUs (AMD EPYC).", "relaxation of the sheet on the film with PET-MAD and D3, 16 runs (165 atoms): 474 to 759 s each on 4 vCPUs (AMD EPYC).", "r²SCAN+rVV10 relaxation of the stack in our DFT code, 16 runs (165 atoms): 70 to 221 s each on 16 vCPUs (AMD EPYC)."]}